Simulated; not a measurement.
{"formula": "Mg3Au", "space_group": "P-3c1", "property": "surface energy and work function", "of": {"face": "(0 0 0 1)", "termination": "3 Mg, with Mg at 0.90 Å beneath it as cut"}, "method": {"name": "r²SCAN on a slab", "program": "dft", "known_error": "In our r²SCAN tests, work functions were 0.2 eV too low on average and up to 0.7 (37 faces of 16 crystals), and five elements' mean surface energies within 21% of measurement; compounds' are untested."}, "notes": ["The surface stress is rough: in our test on one face of a metal, it went from 0.8 to 1.9 N/m with the mesh and the thickness.", "The cut breaks 26.7 Mg–Mg (3.00 to 3.24 Å) and 10.7 Mg–Au (2.81 Å) bonds per nm², for the two new faces together.", "The slab is bare and stoichiometric. A learned potential (PET-OMat) chose its cut and starting positions, from which r²SCAN relaxed it, with its middle held. A reconstruction may have been missed, and no other thickness was tried.", "The values leave out spin–orbit coupling."], "structure": {"cell": {"a": 8.058, "c": 8.49}, "sites": [["Mg", "2a", 0, 0, 0.25], ["Mg", "4d", "1/3", "2/3", 0.1848], ["Mg", "12g", 0.0536, 0.3662, 0.4216], ["Au", "6f", 0.661, 0, 0.25]], "relaxed_in": "r²SCAN", "starting_structure": "a measured one from the Crystallography Open Database", "slab": {"atoms": 48, "thickness_A": 17.0, "surface_cell": {"a": 8.06, "b": 8.06, "gamma": 120.0}}}, "values": {"surface_energy_J_per_m2": 0.88, "work_function_eV": 3.36, "tensile_surface_stress_averaged_over_directions_N_per_m": 1.3, "outer_atoms_move_out_from_slab_middle_A": {"Mg": -0.06}}, "ground_state": {"method": "r²SCAN", "program": "dft", "energy_above_hull_meV_per_atom": 0, "magnetic_order": "none"}, "run_times": {"this_property": ["The learned potential PET-OMat, first guess at the structure, which DFT may not use (24 atoms): 10 s on 4 vCPUs (AMD EPYC).", "The learned potential PET-OMat, screening and relaxations of candidate slabs, 3 runs (at most 112 atoms): from 2.2 min (1 face) to 9.3 min (12 faces) on 16 vCPUs (AMD EPYC), summing to 15 min.", "r²SCAN relaxation in a fixed cell, 5 runs (cell with vacuum): from 24 s (48 atoms, 25 k-points, 4 steps) to 2.8 min (96 atoms, 10 k-points, 5 steps) on 16 vCPUs (AMD EPYC), summing to 7.3 min.", "r²SCAN single point, 9 runs: from 18 s (24 atoms, 392 k-points) to 3.4 min (96 atoms, 21 k-points, cell with vacuum) on 16 vCPUs (AMD EPYC), summing to 12 min.", "Together these used 9.2 vCPU-hours.", "These runs were for 5 cuts of its faces together."]}}